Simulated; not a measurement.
{"formula": "OsB2", "space_group": "Pmmn", "property": "the thermal expansion, the Grüneisen parameter, and the volume and bulk modulus when warm", "method": {"name": "quasi-harmonic phonons, starting from the crystal as relaxed in r²SCAN", "program": "The DFT code; the learned potential PET-OMAD; the learned potential PET-MAD; the learned potential PET-OMat", "settings": {"functional": "r2SCAN", "axes": false}, "run_in": "r²SCAN", "by_quantity": ["bulk modulus: r²SCAN, Reuss's bound at 300 K", "Grüneisen parameter: r²SCAN, quasi-harmonic to first order, at 300 K", "heat capacity: r²SCAN, quasi-harmonic to first order, at constant pressure, with the electrons' part, if any, at 300 K", "linear thermal expansion: r²SCAN, quasi-harmonic to first order, at 300 K; a mean over directions", "mean linear thermal expansion: r²SCAN, quasi-harmonic to first order; a mean over directions"], "in_general": "Phonons at a few wavevectors are calculated with the crystal pulled and pushed, after relaxing it in the chosen functional. Grüneisen's relation gives the expansion, at the volume of 0 K. Further anharmonicity and magnetic disorder are left out. For 50 simple crystals at 300 K, PBEsol and r²SCAN were typically 5–10% off measurement, and one time in ten a quarter off (Adachi, 2009; Corruccini and Gniewek, 1961; others). The DFT code gives the forces and stresses. Our own scripts take the compliance and the phonons by finite differences, and sum over the modes. Learned potentials, on structures that they relaxed, usually guide the choice of wavevectors and swelling.", "caveats": ["Learned potentials only chose its wavevectors and screened its stability.", "This first-order formula was chosen here over the full quasi-harmonic one because it matched measured expansions better, and this crystal may have been among those compared."]}, "structure": {"origin_choice": 2, "cell": {"a": 2.876, "b": 4.683, "c": 4.075}, "sites": [["Os", "2a", 0.25, 0.25, 0.1561], ["B", "4e", 0.25, 0.0557, 0.6388]], "relaxed_in": "r²SCAN", "starting_structure": "a measured one from the Crystallography Open Database"}, "values": {"mean_linear_thermal_expansion_at_300_K_by_r²SCAN_in_10⁻⁶/K": 4.9, "mean_linear_thermal_expansion_from_300_to_1000_K_by_r²SCAN_in_10⁻⁶/K": 6.4, "mean_Grüneisen_parameter_at_300_K_by_r²SCAN": 1.53, "thermal_pressure_coefficient_at_300_K_by_r²SCAN_in_MPa/K": 4.54, "Reuss_bulk_modulus_at_300_K_by_r²SCAN_in_GPa": "308.7 (and 319.5 at 0 K without vibrations)", "heat_capacity_at_constant_pressure_at_300_K_by_r²SCAN_in_J/(K·mol_of_atoms)": 16.5, "volume_at_300_K_with_vibrations_by_r²SCAN_in_Å³_per_atom": "9.24 (and 9.15 without them)", "mean_linear_thermal_expansion_at_300_K_in_the_full_quasi-harmonic_approximation_by_r²SCAN_in_10⁻⁶/K": 5.0, "share_of_the_positive_part_of_the_expansion_at_300_K_that_modes_with_a_negative_Grüneisen_parameter_cancel_by_r²SCAN_in_%": 0}, "notes_on_the_results": {"notes": ["Thermal expansion, quasi-harmonic to first order, in the DFT code with r²SCAN. The phonons are frozen waves at 4 special wavevectors, in supercells of up to 24 atoms, with the crystal pulled and pushed by up to 0.8%. The wavevectors were chosen by the learned potentials PET-OMAD and PET-MAD, which give 4.5 and 4.3 × 10⁻⁶/K for the mean coefficient, on structures that the potentials relaxed and DFT didn't. In our tests such a set typically missed a denser one's mean coefficient by 1%, and one time in ten by 4%.", "At 300 K the mean linear coefficient is 4.9 × 10⁻⁶/K. The mean coefficient is 1.9 at 100 K, 3.5 at 200 K, 5.7 at 400 K, 6.2 at 500 K, 6.7 at 700 K, 7.0 at 1000 K and 7.2 at 1300 K, and averages 6.4 from 300 to 1000 K. The modes and the stiffness are kept as at 0 K, so a real crystal's coefficient usually rises further when hot.", "At 300 K the coefficient is the mean Grüneisen parameter, 1.53, times the heat capacity, 2.96 J/(K cm³), over three times the bulk modulus, 311.3 GPa by Reuss's bound, all at the volume that zero-point motion gives at 0 K. The first two multiply to the thermal pressure coefficient, by which the pressure rises at fixed volume: 4.54 MPa/K. The full quasi-harmonic approximation, which lets the crystal soften as it swells and here, as a simplification, takes each frequency as a straight line in the strain, gives 5.0 × 10⁻⁶/K, which is no surer.", "The lowest third of the modes, at 152 cm⁻¹ on average and with 98% of their kinetic energy on Os, have a Grüneisen parameter of 1.64, and add 2.5 × 10⁻⁶/K to the mean coefficient. For the middle third (539 cm⁻¹, 98% on B) those are 1.37 and 1.3, and for the highest (707 cm⁻¹, 99% on B) 1.55 and 1.0. In our test, a finer set of wavevectors typically moved such a parameter by under 0.1, but by up to 0.4, and a frequency by up to 6%. No mode at these wavevectors has a negative Grüneisen parameter.", "Zero-point motion changes the static crystal's volume by +0.72%, and warming to 300 K by a further +0.23%, which makes 9.24 Å³ per atom. That takes the bulk modulus from the static crystal's 319.5 GPa to 308.7. The heat capacity at 300 K is 16.4 J/(K·mol of atoms) at constant volume, and 16.5 at constant pressure. Of each, 0.1 is the electrons'.", "The calculated modes' frequencies follow, in cm⁻¹ at the volume of 0 K, with each one's Grüneisen parameter under an even pressure in brackets. At q = (1/4, 0, 0), which stands for 25.0% of the zone: 89 (1.50), 106 (1.27), 148 (1.97), 153 (2.01), 159 (1.62), 205 (1.04), 441 (1.39), 496 (1.32), 514 (1.00), 556 (1.57), 583 (1.43), 632 (1.57), 667 (1.71), 670 (1.54), 689 (1.40), 708 (1.38), 727 (1.70), 789 (1.52). At q = (1/4, 1/2, 0), which stands for 25.0% of the zone: 2 × 114 (1.40), 2 × 150 (2.13), 2 × 175 (1.00), 2 × 466 (1.26), 2 × 540 (1.33), 2 × 632 (1.58), 2 × 654 (1.68), 2 × 713 (1.50), 2 × 723 (1.46). At q = (1/4, 0, 1/2), which stands for 25.0% of the zone: 100 (2.70), 115 (3.22), 149 (1.92), 151 (1.02), 195 (1.19), 199 (1.46), 443 (1.37), 476 (1.37), 506 (1.07), 551 (1.62), 594 (1.39), 604 (1.54), 658 (1.52), 670 (1.51), 674 (1.57), 693 (1.63), 768 (1.60), 819 (1.44). At q = (1/4, 1/2, 1/2), which stands for 25.0% of the zone: 2 × 136 (1.82), 2 × 161 (1.52), 2 × 203 (1.34), 2 × 458 (1.28), 2 × 538 (1.32), 2 × 634 (1.52), 2 × 666 (1.69), 2 × 695 (1.42), 2 × 767 (1.52). Here q is in the reciprocal axes of the conventional cell.", "In DFT the crystal is stable at the wavevectors that were calculated, near the volume that zero-point motion gives it, and hasn't been tested elsewhere. The electrons are smeared by 0.25 eV, which can hide an instability that comes from states near the Fermi level. The crystal is stable throughout the zone in the learned potentials PET-OMAD, PET-MAD and PET-OMat, on structures that the potentials relaxed and DFT didn't. Left out are defects, melting and other changes of phase, and any anharmonicity beyond the modes' shift with strain."], "on_the_method": {"caveats": ["The wavevectors were chosen by the learned potentials PET-OMAD and PET-MAD, which give 4.5 and 4.3 × 10⁻⁶/K for the mean coefficient, on structures that the potentials relaxed and DFT didn't. In our tests such a set typically missed a denser one's mean coefficient by 1%, and one time in ten by 4%.", "For the middle third (539 cm⁻¹, 98% on B) those are 1.37 and 1.3, and for the highest (707 cm⁻¹, 99% on B) 1.55 and 1.0. In our test, a finer set of wavevectors typically moved such a parameter by under 0.1, but by up to 0.4, and a frequency by up to 6%."]}}, "run_times": {"this_calculation": ["The learned potential PET-OMAD, relaxation, and quasi-harmonic phonons in supercells (6-atom unit cell): 31 s on 4 vCPUs (AMD EPYC).", "The learned potential PET-MAD, relaxation, and quasi-harmonic phonons in supercells (6-atom unit cell): 48 s on 4 vCPUs (AMD EPYC).", "The learned potential PET-OMat, relaxation, and quasi-harmonic phonons in supercells (6-atom unit cell): 32 s on 4 vCPUs (AMD EPYC).", "r²SCAN single point, 16 runs (6 atoms, 1,584 k-points): 8 to 11 s each on 4 vCPUs (AMD EPYC), summing to 2.5 min.", "r²SCAN single point, 24 runs (24 atoms): from 9 s to 20 s (both of those: 120 k-points) on 16 vCPUs (AMD EPYC), summing to 5.0 min.", "Together these used 97 vCPU-minutes."]}}